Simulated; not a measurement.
{"material": "amorphous Ta₇₇Al₂₃ oxide", "nominal_atomic_percent": {"Al": 7.03, "O": 69.42, "Ta": 23.55}, "how_its_cells_were_made": "The learned potential PET-MAD-S 1.6 cooled 6 melts of about 98 atoms (starting temperature 4100 to 4400 K) at 91 to 97 K/ps, with its pressure corrected to DFT's, to 45% of their starting temperature, and then to 300 K in a few ps. VASP, in r²SCAN+rVV10 without spin, then relaxed each glass's atoms and volume at 0 K. Springs kept the hot anions from pairing. So fast a quench leaves more disorder than a real glass has, and the composition may really crystallise or unmix.", "cell": "Number 2 of 6. One cell's values scatter about the glass's.", "atoms_in_the_cell": {"Al": 7, "O": 68, "Ta": 23}, "structure": {"method": "A learned potential's quench, last relaxed in r²SCAN+rVV10 by our DFT code.", "cubic_cell_side_angstrom": 11.108, "positions_angstrom": {"Al": [[4.53, 7.82, 6.84], [1.56, 8.4, 5.7], [10.55, 6.97, 4.54], [4.56, 2.21, 8.08], [5.69, 1.44, 0.17], [10.54, 8.58, 10.84], [9.43, 9.34, 6.03]], "O": [[1.17, 6.68, 4.65], [10.01, 9.65, 1.04], [3.06, 7.42, 5.95], [4.19, 0.79, 0.9], [1.23, 3.23, 8.5], [9.47, 5.7, 5.0], [10.83, 8.37, 5.65], [10.84, 4.75, 9.89], [7.48, 9.8, 2.48], [3.19, 7.55, 2.24], [0.71, 0.92, 10.63], [10.45, 10.81, 3.68], [8.33, 1.32, 4.43], [2.97, 10.55, 9.75], [8.76, 10.63, 8.93], [9.98, 7.81, 3.12], [2.38, 4.93, 6.94], [10.71, 2.59, 3.51], [8.3, 9.38, 4.66], [4.67, 3.8, 8.89], [2.11, 9.39, 4.32], [9.69, 8.03, 9.44], [4.85, 8.88, 10.89], [7.6, 1.48, 7.08], [2.28, 5.15, 9.98], [3.16, 1.27, 7.54], [7.64, 3.71, 5.24], [4.9, 5.96, 10.17], [10.93, 7.05, 0.48], [2.21, 10.01, 1.37], [1.56, 1.38, 2.02], [1.68, 9.67, 7.1], [9.47, 2.35, 9.36], [2.75, 2.51, 10.66], [0.67, 9.41, 9.94], [3.1, 3.23, 2.46], [5.58, 2.63, 3.75], [1.38, 7.14, 8.26], [8.43, 8.45, 7.08], [4.18, 5.17, 4.18], [1.01, 1.06, 5.48], [5.33, 2.59, 6.57], [9.81, 11.02, 6.37], [5.58, 8.57, 5.6], [9.87, 2.63, 6.31], [5.14, 6.24, 7.29], [7.1, 4.46, 10.12], [7.0, 7.11, 9.04], [1.67, 4.02, 4.41], [6.34, 9.75, 8.48], [6.41, 4.78, 2.14], [2.71, 7.71, 10.59], [5.2, 1.18, 9.42], [4.01, 8.84, 8.24], [6.23, 10.82, 11.07], [6.02, 0.18, 5.1], [4.99, 9.67, 2.96], [0.33, 3.26, 0.67], [7.79, 8.63, 11.0], [5.79, 7.43, 1.47], [3.79, 5.23, 1.17], [7.74, 4.91, 7.57], [9.01, 4.71, 1.13], [0.14, 0.98, 8.22], [0.71, 5.07, 2.21], [10.62, 5.13, 7.32], [5.2, 3.2, 0.58], [7.34, 2.03, 0.7]], "Ta": [[10.14, 1.33, 4.77], [6.47, 9.15, 0.95], [6.22, 5.51, 8.62], [2.12, 8.7, 9.11], [2.54, 5.47, 5.18], [1.18, 3.21, 2.61], [6.39, 9.69, 4.4], [4.94, 10.29, 9.52], [1.07, 5.21, 8.38], [8.09, 8.71, 8.86], [4.77, 4.01, 2.79], [6.65, 2.13, 5.35], [1.55, 0.49, 7.11], [9.16, 1.02, 7.95], [9.45, 9.53, 2.77], [0.18, 2.54, 9.89], [7.31, 3.88, 0.72], [9.08, 4.46, 6.32], [4.17, 7.0, 0.51], [3.72, 4.09, 10.56], [10.74, 5.23, 0.65], [2.37, 0.64, 0.49], [3.11, 9.26, 2.8]]}}, "density": {"method": "The volume that VASP's r²SCAN+rVV10 gave after the learned potential's quench.", "known_error": "It was 4% from the measured density (root mean square) in 45 oxide glasses and dense films.", "g_per_cm3": 6.59}, "thermal_conductivity": {"method": "Calculated by the harmonic theory of Allen and Feldman, in r²SCAN+rVV10 without spin, by our plane-wave PAW DFT code. That relaxed the cell's atoms again at its volume, to 0.003 eV/Å, and found its force constants by perturbation theory, at 500 eV and Γ. They were interpolated to 4×4×4 wavevectors, with the long-ranged forces of the Born charges. A mode's diffusivity sums its couplings to the others by the heat flux, and we gave that sum's delta function a Gaussian's standard deviation of 1.2 meV, which is four spacings of the lower half of the modes. The modes have Bose–Einstein statistics, and the structure is frozen at every temperature. Anharmonicity, the long free paths of sound waves, any electrons' heat and a film's interfaces are left out.", "known_error": "It usually reads low, and it failed its check on films. For about 55 bulk oxide glasses at room temperature, it gave a median 0.8 of the measured value, and 0.65 to 1.1 for eight in ten. About a quarter of those were measured as diffusivities, which we multiplied by our own heat capacities. For 19 oxide and nitride films the median was 0.8 too, but that range was 0.5 to 1.6, and it predicted the changes between one laboratory's films no better than assuming none. In–Zn and In–Ga–Zn oxides read 0.45 to 0.75, and no oxide of Hf or Zr could be checked. Other temperatures are nearly unchecked, and the cold values can be much lower still, as Si₃N₄'s was at 100 K.", "at_300_k_w_per_m_k": 0.601, "along_x_y_and_z_at_300_k_w_per_m_k": [0.631, 0.609, 0.563], "by_temperature_w_per_m_k": {"100 K": 0.316, "150 K": 0.424, "200 K": 0.5, "250 K": 0.558, "300 K": 0.601, "400 K": 0.66, "500 K": 0.696, "600 K": 0.718}}, "dielectric_response": {"method": "Perturbation theory in r²SCAN+rVV10 by our DFT code, on a shifted 2×2×2 mesh, with the ions' part from the harmonic modes at Γ. One soft mode can dominate that part in a cell.", "known_error": "These weren't themselves checked against measurements. In 356 oxide cells both constants were a median 2% above those of a method in VASP, whose static constant erred by about 25% against measured oxides. That one was 1.6 to 1.8 times too high for five of nine films with much La or Zr, and only 0.4 to 0.6 of the four highest measured constants, those of Nb₂O₅, SrTa₂O₆, LaLuO₃ and a bismuth borate.", "electronic_dielectric_constant": 3.77, "static_dielectric_constant": 14.1, "mean_born_charges_e": {"Al": 3.29, "O": -2.28, "Ta": 5.74}}, "run_times": ["r²SCAN+rVV10 relaxation, perturbation theory with a field and Allen–Feldman sums in our DFT code (98 atoms): 488 s on 16 vCPUs (AMD EPYC)."]}